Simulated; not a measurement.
{"formula": "V4Mo3Cr2", "space_group": "C2/m", "property": "electric field gradients and quadrupole couplings", "method": {"name": "r²SCAN", "program": "dft", "known_error": "In our tests on 74 crystals, 83 quadrupole couplings of various elements lay typically 10% from the measured ones, and within 25% four times in five, though small ones can be far off."}, "notes": ["The gradients are for atoms at rest. Vzz is the tensor's principal value of largest size. A coupling is the size of eQVzz/h, for the isotope's tabulated quadrupole moment Q (Stone, IAEA, INDC(NDS)-0833, 2021). A site's number counts its element's sites in the structure's order.", "The remaining notes are on the crystal's structure and ground state.", "r²SCAN puts the magnetic metals Cr, Fe and Co too low in energy beside many of their compounds, so one that has been made can seem unstable, most of all where that element is among its competing phases."], "caution": "Some of these results are doubtful; see the notes after them.", "values": {"sites": {"V1": {"Vzz_1e21_V_per_m2": 0.36, "asymmetry": 0.31, "Vzz_axis": "at 63° to its shortest bond (to Cr)", "isotope": "51V", "quadrupole_coupling_size_MHz": 0.451, "highest_NQR_line_MHz": 0.096}, "V2": {"Vzz_1e21_V_per_m2": -0.28, "asymmetry": 0.22, "Vzz_axis": "along a", "isotope": "51V", "quadrupole_coupling_size_MHz": 0.357, "highest_NQR_line_MHz": 0.076}, "Mo1": {"Vzz_1e21_V_per_m2": -1.95, "asymmetry": 0.39, "isotope": "95Mo", "quadrupole_coupling_size_MHz": 1.04, "highest_NQR_line_MHz": 0.302}, "Mo2": {"Vzz_1e21_V_per_m2": 1.36, "asymmetry": 0.25, "isotope": "95Mo", "quadrupole_coupling_size_MHz": 0.721, "highest_NQR_line_MHz": 0.214}, "Cr": {"Vzz_1e21_V_per_m2": -0.15, "asymmetry": 0.97, "isotope": "53Cr", "quadrupole_coupling_size_MHz": 0.532, "highest_NQR_line_MHz": 0.305}}}, "structure": {"cell": {"a": 9.021, "b": 4.231, "c": 6.537, "beta": 102.14}, "sites": [["V", "4i", 0.1146, 0, 0.6669], ["V", "4i", 0.3326, 0, 0.0056], ["Mo", "2a", 0, 0, 0], ["Mo", "4i", 0.4391, 0, 0.662], ["Cr", "4i", 0.2227, 0, 0.3331]], "relaxed_in": "r²SCAN", "starting_structure": "a calculated one from the Alexandria database"}, "ground_state": {"method": "r²SCAN", "program": "dft", "energy_above_hull_meV_per_atom": 75, "magnetic_order": "none"}, "notes_on_the_results": {"notes": ["At V1, a coarser mesh of k-points changes the gradient by 6%.", "At V2, a coarser mesh of k-points changes the gradient by 9%.", "By Löwdin's projections, V1's d orbitals hold 3.90 electrons, and dxy + dx²−y² − (dxz + dyz)/2 − dz² is −0.01, with z along the axis of Vzz; V2's d orbitals hold 3.95 electrons, and dxy + dx²−y² − (dxz + dyz)/2 − dz² is −0.02, with z along the axis of Vzz. These counts move charge from anions to cations, so they compare only between sites with like neighbours, and to about 0.03 electron. A positive imbalance makes Vzz more positive, but uneven p orbitals, which aren't counted, often outweigh it.", "At Mo1, Mo2 and Cr, a coarser mesh of k-points may change the gradient by up to a quarter, or by 0.04 × 10²¹ V/m² where it is small.", "Where the asymmetry is near 1, Vzz's sign and axis say little."]}, "run_times": {"this_property": ["r²SCAN single point with electric field gradients, 2 runs (9 atoms): 24 s (1,600 k-points) and 44 s (3,520 k-points) on 16 vCPUs (AMD EPYC).", "r²SCAN single point (9 atoms, 784 k-points): 17 s on 16 vCPUs (AMD EPYC).", "Together these used 23 vCPU-minutes."]}}